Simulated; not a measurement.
{"formula": "Na3I2Br", "space_group": "Immm", "property": "band gap", "method": {"name": "HSE06, without phonons or spin–orbit coupling, but for the values that name the coupling", "program": "dft"}, "notes": ["The change that spin–orbit coupling makes to the gap is from HSE06 made self-consistent with it.", "Coordinates of k are in the reciprocal axes of the conventional cell."], "values": {"band_gap_eV": 4.69, "gap_type": "indirect, but nearly direct", "valence_top_at": "zone-boundary point k = (0, 0, 1)", "conduction_bottom_at": "Γ", "least_direct_gap_eV": 4.71, "least_direct_gap_at": "Γ", "band_gap_with_spin_orbit_eV": 4.44, "gap_type_with_spin_orbit": "direct, or nearly so", "least_direct_gap_with_spin_orbit_eV": 4.44}, "structure": {"cell": {"a": 4.403, "b": 6.257, "c": 13.24}, "sites": [["Na", "2a", 0, 0, 0], ["Na", "4i", 0, 0, 0.347], ["I", "4j", 0.5, 0, 0.1685], ["Br", "2d", 0.5, 0, 0.5]], "relaxed_in": "r²SCAN+rVV10", "starting_structure": "a calculated one from the Alexandria database"}, "ground_state": {"method": "r²SCAN+rVV10", "program": "dft", "energy_above_hull_meV_per_atom": 11, "band_gap_eV": 4.34, "band_gap_with_spin_orbit_eV": 4.11, "magnetic_order": "none"}, "notes_on_the_results": {"on_the_method": {"known_error": "In our tests on ten ionic halides to which it gave 4 to 6 eV, HSE06 was 1.1 to 2.6 eV narrower than the measured band gap."}}, "run_times": {"this_property": ["HSE06 single point with band energies (6 atoms, 36 k-points, bands at 2 k-points): 13 s on 16 vCPUs (Intel Xeon).", "HSE06 single point (6 atoms, 32 k-points): 8 s on 16 vCPUs (Intel Xeon).", "HSE06+SOC single point (6 atoms, 32 k-points): 43 s on 16 vCPUs (Intel Xeon).", "Together these used 17 vCPU-minutes."]}}